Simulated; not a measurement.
{"formula": "Zr2TiIn", "space_group": "C2/m", "property": "Bader charges", "method": {"name": "r²SCAN, with Bader's analysis of the density", "program": "our DFT code", "known_error": "In our tests on over 100 crystals, our DFT code's and VASP's mean charges of an element differed by 0.01 e in the median, and by about 0.3 e at most, in perchlorates, where our DFT code's match a calculation with all the electrons."}, "notes": ["A Bader charge is not an oxidation state: in a salt it's usually smaller, and in an alloy it also counts how the atoms share the space.", "Our own script averages the atoms' charges, and gives any maximum of the density on a bond between two like atoms of a non-metal or metalloid to those atoms.", "Electrons between the atoms, as in an electride, count as an atom's unless the density has a maximum there.", "The remaining notes are on the crystal's structure and ground state.", "r²SCAN can give a metal moments that are too large, or that the real one lacks, and can choose the wrong order."], "values": {"mean_charges_e": {"Zr": 0.56, "Ti": 0.35, "In": -1.47}, "mean_basin_volumes_Å3": {"Zr": 20.2, "Ti": 17.0, "In": 28.2}}, "structure": {"cell": {"a": 10.418, "b": 6.343, "c": 5.257, "beta": 99.5}, "sites": [["Zr", "8j", 0.1222, 0.2512, 0.2841], ["Ti", "4i", 0.1177, 0, 0.7909], ["In", "4i", 0.3618, 0, 0.2053]], "relaxed_in": "r²SCAN", "starting_structure": "a calculated one from the Alexandria database"}, "ground_state": {"method": "r²SCAN", "program": "our DFT code", "energy_above_hull_meV_per_atom": 42, "magnetic_order": "antiferromagnetic"}, "run_times": {"this_property": ["Our DFT code, r²SCAN single point with Bader charges (8 atoms, 512 k-points, spin-polarised): 72 s on 16 vCPUs (AMD EPYC)."]}}